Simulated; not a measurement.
{"material": "amorphous Ti₀.₆Zn₀.₄O₁.₃₇N₀.₁₅ on GaN", "family": "amorphous insulators on GaN and silicon carbide", "design": {"channel": "GaN", "host": "Ti", "guest": "Zn", "share": 0.4, "nitrogen": 0.1}, "what": "one periodic stack of amorphous Ti₀.₆Zn₀.₄O₁.₃₇N₀.₁₅ and GaN(0001), with two interfaces", "formula": "Ga120Ti29Zn19H18N128O74", "method": "Quenched from the melt with the learned potential PET-MAD, and partly relaxed in r²SCAN with the channel's inner planes held. The barriers use this stack's line-up, HSE06 edges for the channel, and dielectric-dependent PBE0 edges for the vibrating glass. The channel is two mirrored halves, whose backs are capped with hydrogen and face each other across a gap.", "check_against_measurements": {"summary": "Barriers for holes were compared with 18 photoemission values from three groups, mostly of simple oxides on GaN. A change of insulator within one group's values was 0.63 eV off, against 1.03 eV for predicting no change, but among the metal oxides alone it was hardly better than predicting no change. Barriers for electrons failed the same check (1.6 eV off, no better than no change), and oxynitrides, the interface's own dipole and the other properties are unchecked.", "properties": {"barrier for holes": {"bar": "missed, with an error in a change of 0.63 eV, where 0.5 was allowed and predicting no change gives 1.03", "least_change_taken_as_resolved": "0.65 eV"}}, "failed": {"barrier for electrons": "an error in a change of 1.63 eV, against a bar of 0.50 and 1.60 for predicting no change"}}, "known_limit": "Against 12 measured cases on GaN and SiC, ten of this method's conduction edges were within about 0.8 eV, as often high as low. MgO's was about 3 eV too low, and that of an oxide of Al and Ti 1.5 eV too high. So a change in the barrier for electrons between insulators was no better than predicting none.", "caveats": ["By our own rule, a cell is partly crystallised if its cations' strongest Bragg peak is over half a perfect crystal's. Glassy ones have 0.15 to 0.4 of it, and some lie between.", "The hybrid's gaps of these glasses can miss those of real films by about 2 eV either way. Silica's is 9.9 eV against a measured 8.9 (Afanas'ev and Stesmans, 2000), and MgO's barriers on GaN are 2.3 eV for holes and 0.1 for electrons, against a measured 1.2 and 2.8 (Supardan and colleagues, 2019)."], "against_photoemission": "This very pair wasn't compared. In the check's TiO₂ on GaN, the insulator's conduction edge over the channel's valence edge is 0.53 eV above one group's measured value, and the barrier for holes is 0.34 eV above one group's measured value. Nitrogen moves the valence edge, and this design may miss by another amount.", "quench_ps": 14.1, "partly_crystallised": false, "strongest_bragg_peak_of_the_cations": 0.232, "barriers_ev": {"electrons": 0.925, "holes": 0.211}, "r2scan_gap_at_one_k_point_ev": 1.942, "largest_force_left_ev_angstrom": 0.17, "structure_from_learned_potential": {"lattice_angstrom": [[9.567, 5.524, 0.0], [-9.567, 5.524, 0.0], [0.0, 0.0, 46.237]], "sites_fractional": [["Ga", 0.9958, 0.502, 0.6076], ["Ga", 0.1645, 0.8363, 0.6075], ["Ga", 0.9986, 0.0037, 0.6051], ["Ga", 0.1659, 0.3371, 0.607], ["Ga", 0.333, 0.6697, 0.6068], ["Ga", 0.3341, 0.1708, 0.607], ["Ga", 0.5023, 0.5076, 0.606], ["Ga", 0.6655, 0.8358, 0.6047], ["Ga", 0.4962, 0.0007, 0.606], ["Ga", 0.6634, 0.3321, 0.6056], ["Ga", 0.8348, 0.6697, 0.6063], ["Ga", 0.8347, 0.1682, 0.6053], ["N", 0.1647, 0.6689, 0.5938], ["N", 0.3299, 0.0027, 0.5927], ["N", 0.1679, 0.1713, 0.5932], ["N", 0.332, 0.5029, 0.593], ["N", 0.4977, 0.8351, 0.5925], ["N", 0.499, 0.3377, 0.5931], ["N", 0.6697, 0.6701, 0.5921], ["N", 0.8321, 0.0017, 0.5917], ["N", 0.6654, 0.165, 0.5926], ["N", 0.8296, 0.5003, 0.5929], ["N", 0.0007, 0.8372, 0.5925], ["N", 0.0005, 0.3385, 0.5927], ["Ga", 0.1664, 0.6669, 0.5512], ["Ga", 0.3324, 0.0001, 0.5507], ["Ga", 0.1673, 0.1676, 0.5507], ["Ga", 0.3329, 0.5003, 0.5508], ["Ga", 0.4994, 0.8334, 0.5504], ["Ga", 0.4997, 0.3338, 0.5507], ["Ga", 0.6674, 0.6668, 0.5503], ["Ga", 0.8332, 0.0002, 0.55], ["Ga", 0.6665, 0.166, 0.5504], ["Ga", 0.8332, 0.5001, 0.5507], ["Ga", 0.0005, 0.8337, 0.5505], ["Ga", 0.0005, 0.3345, 0.5506], ["N", 0.0, 0.5, 0.5368], ["N", 0.1667, 0.8333, 0.5368], ["N", 0.0, 0.0, 0.5368], ["N", 0.1667, 0.3333, 0.5368], ["N", 0.3333, 0.6667, 0.5368], ["N", 0.3333, 0.1667, 0.5368], ["N", 0.5, 0.5, 0.5368], ["N", 0.6667, 0.8333, 0.5368], ["N", 0.5, 0.0, 0.5368], ["N", 0.6667, 0.3333, 0.5368], ["N", 0.8333, 0.6667, 0.5368], ["N", 0.8333, 0.1667, 0.5368], ["Ga", 0.0, 0.5, 0.4945], ["Ga", 0.1667, 0.8333, 0.4945], ["Ga", 0.0, 0.0, 0.4945], ["Ga", 0.1667, 0.3333, 0.4945], ["Ga", 0.3333, 0.6667, 0.4945], ["Ga", 0.3333, 0.1667, 0.4945], ["Ga", 0.5, 0.5, 0.4945], ["Ga", 0.6667, 0.8333, 0.4945], ["Ga", 0.5, 0.0, 0.4945], ["Ga", 0.6667, 0.3333, 0.4945], ["Ga", 0.8333, 0.6667, 0.4945], ["Ga", 0.8333, 0.1667, 0.4945], ["N", 0.1667, 0.6667, 0.4806], ["N", 0.3333, 1.0, 0.4806], ["N", 0.1667, 0.1667, 0.4806], ["N", 0.3333, 0.5, 0.4806], ["N", 0.5, 0.8333, 0.4806], ["N", 0.5, 0.3333, 0.4806], ["N", 0.6667, 0.6667, 0.4806], ["N", 0.8333, 1.0, 0.4806], ["N", 0.6667, 0.1667, 0.4806], ["N", 0.8333, 0.5, 0.4806], ["N", 0.0, 0.8333, 0.4806], ["N", 1.0, 0.3333, 0.4806], ["Ga", 0.1667, 0.6667, 0.4383], ["Ga", 0.3333, 1.0, 0.4383], ["Ga", 0.1667, 0.1667, 0.4383], ["Ga", 0.3333, 0.5, 0.4383], ["Ga", 0.5, 0.8333, 0.4383], ["Ga", 0.5, 0.3333, 0.4383], ["Ga", 0.6667, 0.6667, 0.4383], ["Ga", 0.8333, 1.0, 0.4383], ["Ga", 0.6667, 0.1667, 0.4383], ["Ga", 0.8333, 0.5, 0.4383], ["Ga", 0.0, 0.8333, 0.4383], ["Ga", 1.0, 0.3333, 0.4383], ["N", 0.0, 0.5, 0.4245], ["N", 0.1667, 0.8333, 0.4245], ["N", 0.0, 0.0, 0.4245], ["N", 0.1667, 0.3333, 0.4245], ["N", 0.3333, 0.6667, 0.4245], ["N", 0.3333, 0.1667, 0.4245], ["N", 0.5, 0.5, 0.4245], ["N", 0.6667, 0.8333, 0.4245], ["N", 0.5, 0.0, 0.4245], ["N", 0.6667, 0.3333, 0.4245], ["N", 0.8333, 0.6667, 0.4245], ["N", 0.8333, 0.1667, 0.4245], ["Ga", 0.0, 0.5, 0.3821], ["Ga", 0.1667, 0.8333, 0.3821], ["Ga", 0.0, 0.0, 0.3821], ["Ga", 0.1667, 0.3333, 0.3821], ["Ga", 0.3333, 0.6667, 0.3821], ["Ga", 0.3333, 0.1667, 0.3821], ["Ga", 0.5, 0.5, 0.3821], ["Ga", 0.6667, 0.8333, 0.3821], ["Ga", 0.5, 0.0, 0.3821], ["Ga", 0.6667, 0.3333, 0.3821], ["Ga", 0.8333, 0.6667, 0.3821], ["Ga", 0.8333, 0.1667, 0.3821], ["N", 0.1667, 0.6667, 0.3683], ["N", 0.3333, 1.0, 0.3683], ["N", 0.1667, 0.1667, 0.3683], ["N", 0.3333, 0.5, 0.3683], ["N", 0.5, 0.8333, 0.3683], ["N", 0.5, 0.3333, 0.3683], ["N", 0.6667, 0.6667, 0.3683], ["N", 0.8333, 1.0, 0.3683], ["N", 0.6667, 0.1667, 0.3683], ["N", 0.8333, 0.5, 0.3683], ["N", 0.0, 0.8333, 0.3683], ["N", 1.0, 0.3333, 0.3683], ["H", 0.3333, 1.0, 0.3462], ["H", 0.1667, 0.1667, 0.3462], ["H", 0.3333, 0.5, 0.3462], ["H", 0.5, 0.8333, 0.3462], ["H", 0.6667, 0.6667, 0.3462], ["H", 0.6667, 0.1667, 0.3462], ["H", 0.8333, 0.5, 0.3462], ["H", 0.0, 0.8333, 0.3462], ["H", 1.0, 0.3333, 0.3462], ["Ga", 0.9957, 0.4973, 0.0007], ["Ga", 0.1677, 0.8335, 0.0005], ["Ga", 0.9982, 0.9985, 0.9991], ["Ga", 0.1657, 0.3347, 0.0009], ["Ga", 0.3373, 0.6678, 0.0019], ["Ga", 0.333, 0.1721, 0.9973], ["Ga", 0.5033, 0.5015, 0.0038], ["Ga", 0.6676, 0.8318, 0.9998], ["Ga", 0.4959, 0.9957, 0.9989], ["Ga", 0.6643, 0.33, 0.0005], ["Ga", 0.8326, 0.6645, 0.9999], ["Ga", 0.832, 0.1644, 0.9994], ["N", 0.1663, 0.6644, 0.0133], ["N", 0.3322, 0.0038, 0.013], ["N", 0.1642, 0.1665, 0.0126], ["N", 0.3318, 0.4994, 0.015], ["N", 0.5022, 0.8349, 0.0144], ["N", 0.4991, 0.3322, 0.0148], ["N", 0.6698, 0.6684, 0.0149], ["N", 0.8333, 0.9984, 0.014], ["N", 0.664, 0.1612, 0.0132], ["N", 0.8315, 0.4976, 0.0144], ["N", 0.0011, 0.8336, 0.0133], ["N", 0.9985, 0.3316, 0.0137], ["Ga", 0.1664, 0.6663, 0.0562], ["Ga", 0.3337, 0.0013, 0.0555], ["Ga", 0.1667, 0.1661, 0.0555], ["Ga", 0.3328, 0.4998, 0.057], ["Ga", 0.5012, 0.8345, 0.0564], ["Ga", 0.4997, 0.3322, 0.0565], ["Ga", 0.668, 0.6678, 0.0567], ["Ga", 0.8336, 0.9998, 0.0559], ["Ga", 0.6663, 0.1655, 0.0557], ["Ga", 0.8328, 0.4997, 0.0563], ["Ga", 0.0001, 0.8336, 0.0558], ["Ga", 0.9995, 0.3327, 0.0562], ["N", 0.0, 0.5, 0.07], ["N", 0.1667, 0.8333, 0.07], ["N", 0.0, 0.0, 0.07], ["N", 0.1667, 0.3333, 0.07], ["N", 0.3333, 0.6667, 0.07], ["N", 0.3333, 0.1667, 0.07], ["N", 0.5, 0.5, 0.07], ["N", 0.6667, 0.8333, 0.07], ["N", 0.5, 0.0, 0.07], ["N", 0.6667, 0.3333, 0.07], ["N", 0.8333, 0.6667, 0.07], ["N", 0.8333, 0.1667, 0.07], ["Ga", 0.0, 0.5, 0.1123], ["Ga", 0.1667, 0.8333, 0.1123], ["Ga", 0.0, 0.0, 0.1123], ["Ga", 0.1667, 0.3333, 0.1123], ["Ga", 0.3333, 0.6667, 0.1123], ["Ga", 0.3333, 0.1667, 0.1123], ["Ga", 0.5, 0.5, 0.1123], ["Ga", 0.6667, 0.8333, 0.1123], ["Ga", 0.5, 0.0, 0.1123], ["Ga", 0.6667, 0.3333, 0.1123], ["Ga", 0.8333, 0.6667, 0.1123], ["Ga", 0.8333, 0.1667, 0.1123], ["N", 0.1667, 0.6667, 0.1262], ["N", 0.3333, 1.0, 0.1262], ["N", 0.1667, 0.1667, 0.1262], ["N", 0.3333, 0.5, 0.1262], ["N", 0.5, 0.8333, 0.1262], ["N", 0.5, 0.3333, 0.1262], ["N", 0.6667, 0.6667, 0.1262], ["N", 0.8333, 1.0, 0.1262], ["N", 0.6667, 0.1667, 0.1262], ["N", 0.8333, 0.5, 0.1262], ["N", 0.0, 0.8333, 0.1262], ["N", 1.0, 0.3333, 0.1262], ["Ga", 0.1667, 0.6667, 0.1685], ["Ga", 0.3333, 1.0, 0.1685], ["Ga", 0.1667, 0.1667, 0.1685], ["Ga", 0.3333, 0.5, 0.1685], ["Ga", 0.5, 0.8333, 0.1685], ["Ga", 0.5, 0.3333, 0.1685], ["Ga", 0.6667, 0.6667, 0.1685], ["Ga", 0.8333, 1.0, 0.1685], ["Ga", 0.6667, 0.1667, 0.1685], ["Ga", 0.8333, 0.5, 0.1685], ["Ga", 0.0, 0.8333, 0.1685], ["Ga", 1.0, 0.3333, 0.1685], ["N", 0.0, 0.5, 0.1824], ["N", 0.1667, 0.8333, 0.1824], ["N", 0.0, 0.0, 0.1824], ["N", 0.1667, 0.3333, 0.1824], ["N", 0.3333, 0.6667, 0.1824], ["N", 0.3333, 0.1667, 0.1824], ["N", 0.5, 0.5, 0.1824], ["N", 0.6667, 0.8333, 0.1824], ["N", 0.5, 0.0, 0.1824], ["N", 0.6667, 0.3333, 0.1824], ["N", 0.8333, 0.6667, 0.1824], ["N", 0.8333, 0.1667, 0.1824], ["Ga", 0.0, 0.5, 0.2247], ["Ga", 0.1667, 0.8333, 0.2247], ["Ga", 0.0, 0.0, 0.2247], ["Ga", 0.1667, 0.3333, 0.2247], ["Ga", 0.3333, 0.6667, 0.2247], ["Ga", 0.3333, 0.1667, 0.2247], ["Ga", 0.5, 0.5, 0.2247], ["Ga", 0.6667, 0.8333, 0.2247], ["Ga", 0.5, 0.0, 0.2247], ["Ga", 0.6667, 0.3333, 0.2247], ["Ga", 0.8333, 0.6667, 0.2247], ["Ga", 0.8333, 0.1667, 0.2247], ["N", 0.1667, 0.6667, 0.2385], ["N", 0.3333, 1.0, 0.2385], ["N", 0.1667, 0.1667, 0.2385], ["N", 0.3333, 0.5, 0.2385], ["N", 0.5, 0.8333, 0.2385], ["N", 0.5, 0.3333, 0.2385], ["N", 0.6667, 0.6667, 0.2385], ["N", 0.8333, 1.0, 0.2385], ["N", 0.6667, 0.1667, 0.2385], ["N", 0.8333, 0.5, 0.2385], ["N", 0.0, 0.8333, 0.2385], ["N", 1.0, 0.3333, 0.2385], ["H", 0.3333, 1.0, 0.2606], ["H", 0.1667, 0.1667, 0.2606], ["H", 0.3333, 0.5, 0.2606], ["H", 0.5, 0.8333, 0.2606], ["H", 0.6667, 0.6667, 0.2606], ["H", 0.6667, 0.1667, 0.2606], ["H", 0.8333, 0.5, 0.2606], ["H", 0.0, 0.8333, 0.2606], ["H", 1.0, 0.3333, 0.2606], ["O", 0.8213, 0.8881, 0.7434], ["O", 0.6728, 0.7364, 0.6941], ["Ti", 0.355, 0.3735, 0.9438], ["Zn", 0.2431, 0.683, 0.7289], ["Zn", 0.4612, 0.5356, 0.8714], ["O", 0.9566, 0.8479, 0.6998], ["Ti", 0.9747, 0.6476, 0.6704], ["O", 0.6423, 0.0074, 0.7406], ["N", 0.9135, 0.567, 0.7986], ["O", 0.4558, 0.9764, 0.9588], ["O", 0.0369, 0.3397, 0.903], ["N", 0.5141, 0.3093, 0.6951], ["Ti", 0.2034, 0.3513, 0.8351], ["Zn", 0.9985, 0.8229, 0.9435], ["O", 0.3466, 0.341, 0.7486], ["O", 0.5225, 0.1693, 0.9052], ["O", 0.1184, 0.1309, 0.6913], ["O", 0.0103, 0.7853, 0.9046], ["Zn", 0.8247, 0.3201, 0.6638], ["O", 0.4719, 0.6727, 0.7532], ["Ti", 0.3095, 0.819, 0.9388], ["O", 0.9964, 0.0167, 0.6452], ["O", 0.9558, 0.3319, 0.7702], ["O", 0.5108, 0.9484, 0.8611], ["Zn", 0.4904, 0.1664, 0.9457], ["O", 0.4918, 0.5232, 0.9642], ["Ti", 0.6657, 0.0056, 0.7036], ["O", 0.4549, 0.9867, 0.6453], ["O", 0.6612, 0.8249, 0.6443], ["O", 0.8481, 0.1478, 0.9599], ["Zn", 0.7135, 0.4781, 0.7915], ["O", 0.9067, 0.6998, 0.7513], ["Ti", 0.645, 0.8948, 0.8797], ["Ti", 0.5106, 0.6881, 0.9406], ["N", 0.6696, 0.8272, 0.9582], ["O", 0.2588, 0.4042, 0.7967], ["O", 0.0233, 0.3542, 0.8295], ["O", 0.1574, 0.3375, 0.6476], ["Ti", 0.5811, 0.1767, 0.775], ["O", 0.5033, 0.534, 0.6453], ["O", 0.2658, 0.1613, 0.8024], ["Ti", 0.6945, 0.7862, 0.8245], ["O", 0.3049, 0.067, 0.8541], ["O", 0.37, 0.6964, 0.9616], ["O", 0.0687, 0.6106, 0.8621], ["O", 0.49, 0.8407, 0.6902], ["Ti", 0.4194, 0.0379, 0.8779], ["Zn", 0.3651, 0.6383, 0.7907], ["O", 0.6605, 0.3188, 0.9613], ["N", 0.8077, 0.004, 0.9016], ["O", 0.8124, 0.4757, 0.9025], ["O", 0.7155, 0.1399, 0.7983], ["O", 0.8457, 0.6572, 0.9607], ["O", 0.158, 0.8357, 0.6485], ["O", 0.0108, 0.5296, 0.7359], ["O", 0.6466, 0.2932, 0.6447], ["O", 0.2031, 0.6573, 0.7956], ["Ti", 0.911, 0.7244, 0.8175], ["O", 0.1907, 0.6109, 0.9218], ["O", 0.4047, 0.3681, 0.8451], ["O", 0.3169, 0.9002, 0.9051], ["O", 0.4001, 0.5235, 0.694], ["Zn", 0.0887, 0.0282, 0.8268], ["O", 0.6158, 0.7232, 0.8617], ["O", 0.4359, 0.1005, 0.7499], ["O", 0.1758, 0.6866, 0.6889], ["Zn", 0.8074, 0.4824, 0.9448], ["Zn", 0.2627, 0.863, 0.7953], ["Zn", 0.0496, 0.5433, 0.8227], ["Zn", 0.1657, 0.0134, 0.6652], ["O", 0.8249, 0.5434, 0.6969], ["O", 0.1027, 0.1796, 0.8543], ["Ti", 0.9426, 0.6392, 0.8829], ["O", 0.1883, 0.3689, 0.959], ["Zn", 0.6403, 0.8561, 0.7626], ["O", 0.6589, 0.157, 0.6896], ["O", 0.7339, 0.9787, 0.8426], ["N", 0.2127, 0.8156, 0.751], ["N", 0.3498, 0.2164, 0.957], ["O", 0.3278, 0.9897, 0.6933], ["O", 0.979, 0.9798, 0.9581], ["O", 0.701, 0.6431, 0.8048], ["O", 0.2812, 0.5114, 0.856], ["O", 0.6259, 0.5477, 0.734], ["O", 0.3443, 0.1771, 0.6477], ["Ti", 0.3347, 0.8409, 0.6702], ["O", 0.9726, 0.4642, 0.9605], ["Ti", 0.6671, 0.4178, 0.7187], ["Zn", 0.169, 0.5406, 0.8826], ["O", 0.8537, 0.0489, 0.6961], ["Ti", 0.2052, 0.2329, 0.7743], ["Ti", 0.0051, 0.1859, 0.669], ["O", 0.1471, 0.0421, 0.746], ["Ti", 0.8078, 0.7365, 0.7248], ["N", 0.9776, 0.5071, 0.6489], ["Ti", 0.5848, 0.9801, 0.8212], ["Ti", 0.002, 0.0414, 0.7238], ["Ti", 0.0865, 0.4349, 0.9366], ["Ti", 0.9183, 0.2279, 0.8007], ["O", 0.4502, 0.0143, 0.803], ["O", 0.8849, 0.886, 0.8198], ["O", 0.5107, 0.7847, 0.9085], ["O", 0.5534, 0.2984, 0.7972], ["Ti", 0.0462, 0.379, 0.7336], ["O", 0.8488, 0.6613, 0.8535], ["O", 0.338, 0.6795, 0.6476], ["Zn", 0.9699, 0.1536, 0.8837], ["O", 0.4278, 0.4927, 0.9119], ["Zn", 0.4077, 0.3703, 0.6708], ["Zn", 0.8368, 0.8461, 0.6641], ["Zn", 0.6678, 0.3251, 0.8848], ["Ti", 0.0285, 0.6469, 0.7646], ["Ti", 0.5266, 0.689, 0.67], ["O", 0.8674, 0.6939, 0.6461], ["O", 0.0983, 0.8537, 0.8132], ["Ti", 0.2726, 0.9854, 0.7336], ["O", 0.2301, 0.5013, 0.735], ["N", 0.5597, 0.8162, 0.8027], ["Ti", 0.5068, 0.1747, 0.671], ["O", 0.169, 0.8197, 0.9598], ["O", 0.693, 0.3273, 0.7496], ["O", 0.5699, 0.2268, 0.8517], ["O", 0.0222, 0.1469, 0.7952], ["O", 0.0096, 0.3366, 0.6933], ["Ti", 0.4255, 0.2271, 0.8315], ["Zn", 0.152, 0.5086, 0.6659], ["Ti", 0.8252, 0.9922, 0.9426], ["O", 0.8625, 0.1789, 0.6449], ["O", 0.0542, 0.2086, 0.7407], ["Ti", 0.4257, 0.5143, 0.7332]]}, "structure_after_r2scan": {"lattice_angstrom": [[9.567, 5.524, 0.0], [-9.567, 5.524, 0.0], [0.0, 0.0, 46.237]], "sites_fractional": [["Ga", 0.9969, 0.4995, 0.6074], ["Ga", 0.1653, 0.8341, 0.6077], ["Ga", 0.9986, 0.001, 0.6056], ["Ga", 0.1665, 0.3343, 0.6073], ["Ga", 0.3339, 0.6677, 0.607], ["Ga", 0.3348, 0.1685, 0.6071], ["Ga", 0.5033, 0.5057, 0.6063], ["Ga", 0.6666, 0.8337, 0.6052], ["Ga", 0.497, 0.9985, 0.6061], ["Ga", 0.6642, 0.33, 0.6062], ["Ga", 0.8357, 0.6673, 0.6067], ["Ga", 0.8351, 0.1658, 0.6056], ["N", 0.1659, 0.6674, 0.5937], ["N", 0.3308, 0.0008, 0.5928], ["N", 0.1682, 0.1687, 0.5933], ["N", 0.3327, 0.5009, 0.5932], ["N", 0.4989, 0.8331, 0.5926], ["N", 0.4999, 0.3356, 0.5933], ["N", 0.6709, 0.6684, 0.5923], ["N", 0.8327, 0.9997, 0.5919], ["N", 0.6662, 0.1633, 0.5927], ["N", 0.8303, 0.4982, 0.593], ["N", 0.0012, 0.835, 0.5927], ["N", 0.0012, 0.3356, 0.5927], ["Ga", 0.1666, 0.6669, 0.5512], ["Ga", 0.3324, 0.9999, 0.5508], ["Ga", 0.1673, 0.1674, 0.5509], ["Ga", 0.3329, 0.5001, 0.5509], ["Ga", 0.4996, 0.8333, 0.5506], ["Ga", 0.4999, 0.3337, 0.5509], ["Ga", 0.6677, 0.6668, 0.5505], ["Ga", 0.8333, 0.0, 0.5502], ["Ga", 0.6666, 0.1659, 0.5506], ["Ga", 0.8331, 0.5, 0.5508], ["Ga", 0.0005, 0.8335, 0.5507], ["Ga", 0.0006, 0.3342, 0.5508], ["N", 0.0, 0.5, 0.5368], ["N", 0.1667, 0.8333, 0.5368], ["N", 0.0, 0.0, 0.5368], ["N", 0.1667, 0.3333, 0.5368], ["N", 0.3333, 0.6667, 0.5368], ["N", 0.3333, 0.1667, 0.5368], ["N", 0.5, 0.5, 0.5368], ["N", 0.6667, 0.8333, 0.5368], ["N", 0.5, 0.0, 0.5368], ["N", 0.6667, 0.3333, 0.5368], ["N", 0.8333, 0.6667, 0.5368], ["N", 0.8333, 0.1667, 0.5368], ["Ga", 0.0, 0.5, 0.4945], ["Ga", 0.1667, 0.8333, 0.4945], ["Ga", 0.0, 0.0, 0.4945], ["Ga", 0.1667, 0.3333, 0.4945], ["Ga", 0.3333, 0.6667, 0.4945], ["Ga", 0.3333, 0.1667, 0.4945], ["Ga", 0.5, 0.5, 0.4945], ["Ga", 0.6667, 0.8333, 0.4945], ["Ga", 0.5, 0.0, 0.4945], ["Ga", 0.6667, 0.3333, 0.4945], ["Ga", 0.8333, 0.6667, 0.4945], ["Ga", 0.8333, 0.1667, 0.4945], ["N", 0.1667, 0.6667, 0.4806], ["N", 0.3333, 1.0, 0.4806], ["N", 0.1667, 0.1667, 0.4806], ["N", 0.3333, 0.5, 0.4806], ["N", 0.5, 0.8333, 0.4806], ["N", 0.5, 0.3333, 0.4806], ["N", 0.6667, 0.6667, 0.4806], ["N", 0.8333, 1.0, 0.4806], ["N", 0.6667, 0.1667, 0.4806], ["N", 0.8333, 0.5, 0.4806], ["N", 0.0, 0.8333, 0.4806], ["N", 1.0, 0.3333, 0.4806], ["Ga", 0.1667, 0.6667, 0.4383], ["Ga", 0.3333, 1.0, 0.4383], ["Ga", 0.1667, 0.1667, 0.4383], ["Ga", 0.3333, 0.5, 0.4383], ["Ga", 0.5, 0.8333, 0.4383], ["Ga", 0.5, 0.3333, 0.4383], ["Ga", 0.6667, 0.6667, 0.4383], ["Ga", 0.8333, 1.0, 0.4383], ["Ga", 0.6667, 0.1667, 0.4383], ["Ga", 0.8333, 0.5, 0.4383], ["Ga", 0.0, 0.8333, 0.4383], ["Ga", 1.0, 0.3333, 0.4383], ["N", 0.0, 0.5, 0.4245], ["N", 0.1667, 0.8333, 0.4245], ["N", 0.0, 0.0, 0.4245], ["N", 0.1667, 0.3333, 0.4245], ["N", 0.3333, 0.6667, 0.4245], ["N", 0.3333, 0.1667, 0.4245], ["N", 0.5, 0.5, 0.4245], ["N", 0.6667, 0.8333, 0.4245], ["N", 0.5, 0.0, 0.4245], ["N", 0.6667, 0.3333, 0.4245], ["N", 0.8333, 0.6667, 0.4245], ["N", 0.8333, 0.1667, 0.4245], ["Ga", 0.0, 0.5, 0.3821], ["Ga", 0.1667, 0.8333, 0.3821], ["Ga", 0.0, 0.0, 0.3821], ["Ga", 0.1667, 0.3333, 0.3821], ["Ga", 0.3333, 0.6667, 0.3821], ["Ga", 0.3333, 0.1667, 0.3821], ["Ga", 0.5, 0.5, 0.3821], ["Ga", 0.6667, 0.8333, 0.3821], ["Ga", 0.5, 0.0, 0.3821], ["Ga", 0.6667, 0.3333, 0.3821], ["Ga", 0.8333, 0.6667, 0.3821], ["Ga", 0.8333, 0.1667, 0.3821], ["N", 0.1667, 0.6667, 0.3683], ["N", 0.3333, 1.0, 0.3683], ["N", 0.1667, 0.1667, 0.3683], ["N", 0.3333, 0.5, 0.3683], ["N", 0.5, 0.8333, 0.3683], ["N", 0.5, 0.3333, 0.3683], ["N", 0.6667, 0.6667, 0.3683], ["N", 0.8333, 1.0, 0.3683], ["N", 0.6667, 0.1667, 0.3683], ["N", 0.8333, 0.5, 0.3683], ["N", 0.0, 0.8333, 0.3683], ["N", 1.0, 0.3333, 0.3683], ["H", 0.3333, 1.0, 0.3462], ["H", 0.1667, 0.1667, 0.3462], ["H", 0.3333, 0.5, 0.3462], ["H", 0.5, 0.8333, 0.3462], ["H", 0.6667, 0.6667, 0.3462], ["H", 0.6667, 0.1667, 0.3462], ["H", 0.8333, 0.5, 0.3462], ["H", 0.0, 0.8333, 0.3462], ["H", 1.0, 0.3333, 0.3462], ["Ga", 0.9964, 0.4973, 0.0004], ["Ga", 0.168, 0.8335, 0.0007], ["Ga", 0.9992, 0.9985, 0.9992], ["Ga", 0.1665, 0.3349, 0.0006], ["Ga", 0.3373, 0.6686, 0.0024], ["Ga", 0.3335, 0.1711, 0.9977], ["Ga", 0.5036, 0.502, 0.002], ["Ga", 0.669, 0.8349, 0.0014], ["Ga", 0.4959, 0.9958, 0.999], ["Ga", 0.6652, 0.3308, 0.0001], ["Ga", 0.833, 0.6644, 0.9997], ["Ga", 0.8341, 0.166, 0.9992], ["N", 0.1665, 0.6644, 0.0136], ["N", 0.3327, 0.0031, 0.0134], ["N", 0.1647, 0.1668, 0.0128], ["N", 0.3336, 0.4999, 0.0146], ["N", 0.5021, 0.8357, 0.0151], ["N", 0.5003, 0.3342, 0.0144], ["N", 0.6693, 0.6679, 0.0146], ["N", 0.836, 0.0012, 0.0144], ["N", 0.6652, 0.1617, 0.013], ["N", 0.8324, 0.498, 0.0144], ["N", 0.001, 0.8334, 0.0135], ["N", 1.0, 0.3326, 0.0139], ["Ga", 0.1662, 0.6662, 0.0562], ["Ga", 0.3337, 0.0012, 0.0556], ["Ga", 0.1666, 0.1663, 0.0555], ["Ga", 0.3333, 0.4997, 0.0566], ["Ga", 0.5009, 0.8348, 0.0567], ["Ga", 0.4999, 0.333, 0.0561], ["Ga", 0.6675, 0.667, 0.0564], ["Ga", 0.8342, 0.0006, 0.0561], ["Ga", 0.6664, 0.1656, 0.0555], ["Ga", 0.8328, 0.4997, 0.0561], ["Ga", 0.9999, 0.8335, 0.0558], ["Ga", 0.9998, 0.3329, 0.0561], ["N", 0.0, 0.5, 0.07], ["N", 0.1667, 0.8333, 0.07], ["N", 0.0, 0.0, 0.07], ["N", 0.1667, 0.3333, 0.07], ["N", 0.3333, 0.6667, 0.07], ["N", 0.3333, 0.1667, 0.07], ["N", 0.5, 0.5, 0.07], ["N", 0.6667, 0.8333, 0.07], ["N", 0.5, 0.0, 0.07], ["N", 0.6667, 0.3333, 0.07], ["N", 0.8333, 0.6667, 0.07], ["N", 0.8333, 0.1667, 0.07], ["Ga", 0.0, 0.5, 0.1123], ["Ga", 0.1667, 0.8333, 0.1123], ["Ga", 0.0, 0.0, 0.1123], ["Ga", 0.1667, 0.3333, 0.1123], ["Ga", 0.3333, 0.6667, 0.1123], ["Ga", 0.3333, 0.1667, 0.1123], ["Ga", 0.5, 0.5, 0.1123], ["Ga", 0.6667, 0.8333, 0.1123], ["Ga", 0.5, 0.0, 0.1123], ["Ga", 0.6667, 0.3333, 0.1123], ["Ga", 0.8333, 0.6667, 0.1123], ["Ga", 0.8333, 0.1667, 0.1123], ["N", 0.1667, 0.6667, 0.1262], ["N", 0.3333, 1.0, 0.1262], ["N", 0.1667, 0.1667, 0.1262], ["N", 0.3333, 0.5, 0.1262], ["N", 0.5, 0.8333, 0.1262], ["N", 0.5, 0.3333, 0.1262], ["N", 0.6667, 0.6667, 0.1262], ["N", 0.8333, 1.0, 0.1262], ["N", 0.6667, 0.1667, 0.1262], ["N", 0.8333, 0.5, 0.1262], ["N", 0.0, 0.8333, 0.1262], ["N", 1.0, 0.3333, 0.1262], ["Ga", 0.1667, 0.6667, 0.1685], ["Ga", 0.3333, 1.0, 0.1685], ["Ga", 0.1667, 0.1667, 0.1685], ["Ga", 0.3333, 0.5, 0.1685], ["Ga", 0.5, 0.8333, 0.1685], ["Ga", 0.5, 0.3333, 0.1685], ["Ga", 0.6667, 0.6667, 0.1685], ["Ga", 0.8333, 1.0, 0.1685], ["Ga", 0.6667, 0.1667, 0.1685], ["Ga", 0.8333, 0.5, 0.1685], ["Ga", 0.0, 0.8333, 0.1685], ["Ga", 1.0, 0.3333, 0.1685], ["N", 0.0, 0.5, 0.1824], ["N", 0.1667, 0.8333, 0.1824], ["N", 0.0, 0.0, 0.1824], ["N", 0.1667, 0.3333, 0.1824], ["N", 0.3333, 0.6667, 0.1824], ["N", 0.3333, 0.1667, 0.1824], ["N", 0.5, 0.5, 0.1824], ["N", 0.6667, 0.8333, 0.1824], ["N", 0.5, 0.0, 0.1824], ["N", 0.6667, 0.3333, 0.1824], ["N", 0.8333, 0.6667, 0.1824], ["N", 0.8333, 0.1667, 0.1824], ["Ga", 0.0, 0.5, 0.2247], ["Ga", 0.1667, 0.8333, 0.2247], ["Ga", 0.0, 0.0, 0.2247], ["Ga", 0.1667, 0.3333, 0.2247], ["Ga", 0.3333, 0.6667, 0.2247], ["Ga", 0.3333, 0.1667, 0.2247], ["Ga", 0.5, 0.5, 0.2247], ["Ga", 0.6667, 0.8333, 0.2247], ["Ga", 0.5, 0.0, 0.2247], ["Ga", 0.6667, 0.3333, 0.2247], ["Ga", 0.8333, 0.6667, 0.2247], ["Ga", 0.8333, 0.1667, 0.2247], ["N", 0.1667, 0.6667, 0.2385], ["N", 0.3333, 1.0, 0.2385], ["N", 0.1667, 0.1667, 0.2385], ["N", 0.3333, 0.5, 0.2385], ["N", 0.5, 0.8333, 0.2385], ["N", 0.5, 0.3333, 0.2385], ["N", 0.6667, 0.6667, 0.2385], ["N", 0.8333, 1.0, 0.2385], ["N", 0.6667, 0.1667, 0.2385], ["N", 0.8333, 0.5, 0.2385], ["N", 0.0, 0.8333, 0.2385], ["N", 1.0, 0.3333, 0.2385], ["H", 0.3333, 1.0, 0.2606], ["H", 0.1667, 0.1667, 0.2606], ["H", 0.3333, 0.5, 0.2606], ["H", 0.5, 0.8333, 0.2606], ["H", 0.6667, 0.6667, 0.2606], ["H", 0.6667, 0.1667, 0.2606], ["H", 0.8333, 0.5, 0.2606], ["H", 0.0, 0.8333, 0.2606], ["H", 1.0, 0.3333, 0.2606], ["O", 0.8212, 0.8824, 0.7444], ["O", 0.6729, 0.7283, 0.6948], ["Ti", 0.3497, 0.3597, 0.9426], ["Zn", 0.2381, 0.671, 0.7284], ["Zn", 0.4651, 0.5136, 0.8706], ["O", 0.9561, 0.8456, 0.7013], ["Ti", 0.9783, 0.6379, 0.6699], ["O", 0.6415, 0.0054, 0.7419], ["N", 0.9162, 0.5545, 0.7992], ["O", 0.4537, 0.9726, 0.9592], ["O", 0.0353, 0.3276, 0.9031], ["N", 0.5155, 0.3031, 0.6956], ["Ti", 0.2119, 0.3357, 0.8348], ["Zn", 0.9981, 0.8202, 0.9429], ["O", 0.3555, 0.3357, 0.7484], ["O", 0.5366, 0.1604, 0.9055], ["O", 0.119, 0.1242, 0.6913], ["O", 0.0236, 0.7788, 0.9053], ["Zn", 0.8264, 0.3141, 0.6644], ["O", 0.4788, 0.6619, 0.7531], ["Ti", 0.3069, 0.8146, 0.9398], ["O", 0.9959, 0.0097, 0.6456], ["O", 0.9568, 0.3215, 0.7702], ["O", 0.5214, 0.9366, 0.8621], ["Zn", 0.4905, 0.1645, 0.9448], ["O", 0.4915, 0.5238, 0.9618], ["Ti", 0.6667, 0.0018, 0.7045], ["O", 0.4575, 0.981, 0.6454], ["O", 0.6648, 0.8206, 0.6447], ["O", 0.8585, 0.155, 0.9597], ["Zn", 0.7167, 0.4604, 0.7935], ["O", 0.9118, 0.6963, 0.7528], ["Ti", 0.6517, 0.8775, 0.8793], ["Ti", 0.5201, 0.6968, 0.9436], ["N", 0.6738, 0.8406, 0.9603], ["O", 0.2643, 0.3977, 0.7963], ["O", 0.0278, 0.3419, 0.8296], ["O", 0.1595, 0.3308, 0.6479], ["Ti", 0.5898, 0.1601, 0.7734], ["O", 0.5073, 0.5298, 0.6455], ["O", 0.2704, 0.1529, 0.8017], ["Ti", 0.6904, 0.7642, 0.8237], ["O", 0.3159, 0.0518, 0.8537], ["O", 0.3724, 0.7004, 0.9624], ["O", 0.0745, 0.5989, 0.8625], ["O", 0.4936, 0.8368, 0.6907], ["Ti", 0.4322, 0.0301, 0.8781], ["Zn", 0.3617, 0.6188, 0.7895], ["O", 0.6613, 0.3194, 0.9611], ["N", 0.8126, 0.9943, 0.9016], ["O", 0.8173, 0.4749, 0.9018], ["O", 0.7213, 0.1235, 0.7991], ["O", 0.8432, 0.6562, 0.9605], ["O", 0.1595, 0.831, 0.6486], ["O", 0.0156, 0.5228, 0.7368], ["O", 0.6494, 0.2904, 0.6452], ["O", 0.2029, 0.6463, 0.7947], ["Ti", 0.9153, 0.7175, 0.816], ["O", 0.1935, 0.5987, 0.9223], ["O", 0.4054, 0.3495, 0.8431], ["O", 0.327, 0.8928, 0.9053], ["O", 0.4003, 0.5178, 0.6934], ["Zn", 0.0809, 0.0169, 0.8226], ["O", 0.6169, 0.7015, 0.8615], ["O", 0.4368, 0.0903, 0.7506], ["O", 0.1773, 0.6822, 0.6887], ["Zn", 0.8085, 0.4824, 0.9439], ["Zn", 0.2699, 0.8538, 0.7945], ["Zn", 0.0539, 0.5308, 0.8228], ["Zn", 0.1675, 0.0083, 0.6652], ["O", 0.8323, 0.5346, 0.6968], ["O", 0.1031, 0.1625, 0.8531], ["Ti", 0.9526, 0.6364, 0.8823], ["O", 0.1876, 0.3655, 0.9592], ["Zn", 0.6382, 0.8488, 0.763], ["O", 0.66, 0.1516, 0.6901], ["O", 0.737, 0.9558, 0.8428], ["N", 0.2175, 0.8091, 0.7507], ["N", 0.3489, 0.2079, 0.9576], ["O", 0.3312, 0.9845, 0.6933], ["O", 0.9782, 0.9761, 0.9585], ["O", 0.6959, 0.6188, 0.8058], ["O", 0.2823, 0.4922, 0.8565], ["O", 0.6335, 0.5404, 0.7339], ["O", 0.3458, 0.1727, 0.6479], ["Ti", 0.3385, 0.836, 0.6704], ["O", 0.9734, 0.4641, 0.9606], ["Ti", 0.6737, 0.4099, 0.7185], ["Zn", 0.1718, 0.5253, 0.8828], ["O", 0.8542, 0.0459, 0.6971], ["Ti", 0.2135, 0.2283, 0.7734], ["Ti", 0.0044, 0.1785, 0.6695], ["O", 0.1488, 0.0338, 0.7458], ["Ti", 0.8101, 0.7304, 0.7266], ["N", 0.9819, 0.4989, 0.6486], ["Ti", 0.5893, 0.9654, 0.8215], ["Ti", 0.0043, 0.0329, 0.7243], ["Ti", 0.0816, 0.4243, 0.9366], ["Ti", 0.9242, 0.2185, 0.8007], ["O", 0.4564, 0.0009, 0.8032], ["O", 0.8786, 0.8701, 0.8148], ["O", 0.5177, 0.7569, 0.9079], ["O", 0.5617, 0.2787, 0.7967], ["Ti", 0.0508, 0.3708, 0.7339], ["O", 0.8662, 0.6727, 0.8533], ["O", 0.3393, 0.6753, 0.6477], ["Zn", 0.9744, 0.1451, 0.8828], ["O", 0.4049, 0.4213, 0.9071], ["Zn", 0.4068, 0.3636, 0.6705], ["Zn", 0.8388, 0.8373, 0.665], ["Zn", 0.6749, 0.3196, 0.8844], ["Ti", 0.033, 0.6392, 0.7656], ["Ti", 0.5308, 0.6848, 0.6703], ["O", 0.8695, 0.6868, 0.6465], ["O", 0.1011, 0.8452, 0.8108], ["Ti", 0.2756, 0.9781, 0.7335], ["O", 0.2351, 0.4939, 0.7354], ["N", 0.5558, 0.7982, 0.8031], ["Ti", 0.5079, 0.1702, 0.6712], ["O", 0.1664, 0.8167, 0.9604], ["O", 0.6961, 0.3127, 0.7482], ["O", 0.5779, 0.2169, 0.8516], ["O", 0.0302, 0.1396, 0.795], ["O", 0.0121, 0.3308, 0.6936], ["Ti", 0.4302, 0.2084, 0.8304], ["Zn", 0.1564, 0.5016, 0.666], ["Ti", 0.8303, 0.9964, 0.9427], ["O", 0.8629, 0.1724, 0.6452], ["O", 0.0621, 0.204, 0.7411], ["Ti", 0.4343, 0.508, 0.7323]]}, "definitions": "The barrier for holes is the channel's valence edge less the insulator's, and that for electrons is the insulator's conduction edge less the channel's. By our own rule, the glass's valence edge passes over one filled level for every 20 anions, which in oxides usually puts it 0.2 to 0.7 eV under the highest, and with nitrogen can put it further. Its conduction edge passes over up to as many empty levels that are spread over fewer than ten atoms.", "run_times": ["r²SCAN and HSE06 on the channel's crystal (4 atoms): 11 s on 16 vCPUs (Intel Xeon).", "melt, quench and vibrations of the glass with PET-MAD, 6 runs (114 atoms): 2,360 to 2,569 s each on 4 vCPUs (AMD EPYC).", "r²SCAN relaxation of the glass in the DFT code, 6 runs (114 atoms): 377 to 679 s each on 16 vCPUs (Intel Xeon).", "levels of the glass in the DFT code, once with HSE06 and twice with dielectric-dependent PBE0, 6 runs (114 atoms): 500 to 1,072 s each on 16 vCPUs (Intel Xeon).", "melt and quench of the insulator on the channel with PET-MAD, 10 runs (298 atoms): 1,181 to 2,015 s each on 16 vCPUs (AMD EPYC).", "r²SCAN relaxation of the stack in the DFT code, 10 runs (388 atoms): 506 to 1,009 s each on 16 vCPUs (Intel Xeon)."]}